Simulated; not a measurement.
{"formula": "NaLa(SO4)2", "space_group": "P-1", "property": "vacancy", "of": {"defect": "La vacancy", "charge": 0}, "method": {"name": "r²SCAN supercell, relaxed in a fixed cell", "program": "dft", "known_error": "In 25 pure metals the vacancy's energy was 0.3 eV from the measured one on average and up to 1.1 eV off, and five vacancies other than O's in compounds with a gap were 0.2 to 1.1 eV too low; no alloy or metallic compound was checked, and of magnetic compounds only two oxides, whose O vacancies were 0.3 and 0.9 eV too high."}, "notes": ["It is in a supercell of 96 atoms that repeats every 10.8 Å.", "In the compound the chemical potential of La is at most its element's, and wherever it is lower, the vacancy costs less by as much.", "Only the neutral defect was calculated, though in a crystal with a gap a charged one may cost less.", "The remaining notes are on the crystal's structure and ground state.", "The gap in r²SCAN is typically 20 to 30% too narrow, by our tests."], "caution": "Some of these results are doubtful; see the notes after them.", "values": {"formation_energy_with_its_atom_put_in_its_element_eV": 16.13, "the_same_with_no_atom_moved_eV": 16.93, "element_as": "double hcp La (space group P6_3/mmc)", "change_of_net_moment_muB": 1.0}, "structure": {"cell": {"a": 6.449, "b": 6.757, "c": 7.083, "alpha": 87.47, "beta": 88.37, "gamma": 77.68}, "sites": [["Na", "2i", 0.0812, 0.211, 0.1514], ["La", "2i", 0.3787, 0.2719, 0.6769], ["S", "2i", 0.1219, 0.7018, 0.3382], ["S", "2i", 0.3953, 0.8003, 0.8241], ["O", "2i", 0.013, 0.6224, 0.186], ["O", "2i", 0.0389, 0.2374, 0.5106], ["O", "2i", 0.2208, 0.8699, 0.2703], ["O", "2i", 0.2291, 0.9786, 0.8718], ["O", "2i", 0.3037, 0.542, 0.4087], ["O", "2i", 0.2965, 0.6273, 0.7967], ["O", "2i", 0.4398, 0.2515, 0.0313], ["O", "2i", 0.5019, 0.1365, 0.3548]], "relaxed_in": "r²SCAN", "starting_structure": "a calculated one from the Materials Project"}, "ground_state": {"method": "r²SCAN", "program": "dft", "energy_above_hull_meV_per_atom": 0, "magnetic_order": "none"}, "notes_on_the_results": {"notes": ["Relaxing moves the nearest atoms: 10 O by between 0.63 Å inwards and 0.20 Å outwards. That counts only the distance from the site, and the whole move is up to 1.52 Å. The distances that shorten by 0.4 Å or more, to under 3.6 Å, are 1 O–O from 2.96 to 1.46 Å, 1 Na–O from 3.04 to 2.61 Å, 1 La–O from 4.01 to 3.44 Å, 1 O–S from 3.17 to 2.50 Å, 1 O–S from 4.04 to 2.57 Å, 1 O–S from 3.84 to 3.35 Å and 6 more, which may include new bonds. One further O atom moves by 1.6 Å.", "The crystal's gap in r²SCAN is 5.14 eV, and the vacancy leaves 2.0 empty states in it, about 4.2 eV above the valence band, and 1.0 empty states about 0.1 eV above the valence band. Further empty levels lie down to about 0.1 eV under the conduction band, and its filled levels lie up to about 0.1 eV above the valence band.", "Many real oxides, nitrides and halides trap a hole on one or two anions beside a cation's vacancy, and a functional without exact exchange tends to spread it. So such a vacancy's empty levels may lie much deeper in the gap, and nothing here shows that it is a shallow acceptor.", "One La lies 7.1 Å away, about as far as the supercell reaches, yet its bond to one O, which is 4.6 Å from the defect, goes from 2.55 to 2.42 Å. So the distortion may be that of the defect and its copies together, and a lone one's may differ. A learned potential (PET-OMat) gave DFT its first guess. It also pushed the atoms around this vacancy to look for other minima, and the lowest that it reached in that way led DFT to a higher form. Eight further starting structures for DFT had a new bond between two of the vacancy's anions, or one anion moved into the empty site. One of the second kind gave the lowest form. Also relaxed: the same site from its first guess, 0.31 eV higher (its largest move is Na's 0.40 Å and its shortest new contact is Na–O at 2.57 Å); the same site from a pushed guess, 0.34 eV higher (its largest move is O's 1.37 Å and its shortest new contact is O–O at 1.44 Å); the same site from a starting structure with an anion in the empty site, 0.46 eV higher (its largest move is O's 1.55 Å and its shortest new contact is O–O at 1.45 Å); the same site from a starting structure with an anion in the empty site, 0.65 eV higher; the same site from a starting structure with an anion in the empty site, 0.77 eV higher.", "The remaining notes are on the crystal's structure and ground state.", "Learned potentials relaxed some other structures of this formula and put them higher, and DFT didn't calculate them, so one may still be lower."]}, "run_times": {"this_property": ["The learned potential PET-OMat, relaxations of a supercell with a vacancy (95 atoms, 1 defect position): 3.1 min on 16 vCPUs (AMD EPYC).", "r²SCAN relaxation in a fixed cell, 23 runs (8 k-points): from 42 s (95 atoms, 5 steps) to 3.1 min (95 atoms, spin-polarised, 14 steps) on 16 vCPUs (AMD EPYC), summing to 43 min.", "r²SCAN single point, 26 runs: from 7 s (24 atoms, 72 k-points) to 1.9 min (95 atoms, 18 k-points, spin-polarised) on 16 vCPUs (AMD EPYC), summing to 25 min.", "r²SCAN single point (24 atoms, 32 k-points): 13 s on 4 vCPUs (AMD EPYC).", "Together these used 19 vCPU-hours.", "Its runs, timed or not, include those on the perfect crystal, but not any shared ones behind its element's energy."]}}